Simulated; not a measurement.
{"material": "amorphous Si₂₉In₁₇Te₅₄", "family": "selector and phase-change alloys", "design": {"base": "Te", "second": "Si", "second_percent": 29, "third": "In", "third_percent": 17, "fourth": null, "fourth_percent": 0}, "nominal_atomic_percent": {"In": 17.0, "Si": 29.0, "Te": 54.0}, "method": "One cell of this glass, which learned potentials quenched from the melt and DFT then relaxed. One cell's values scatter about the glass's. The melts were cooled under a load, which was chosen to bring six trial glasses near their measured densities. So fast a quench leaves more disorder than a real glass has, and the composition may really crystallise or unmix. VASP then calculated the cells in r²SCAN+rVV10 at one k-point, without spin. A cell counts as relaxed if no force is over 0.15 eV/Å. A learned potential proposes how the ions follow a strain or a field, and directions in which it slides are pinned. That can leave one cell's modulus a fifth too high. The moduli are Voigt's averages, an upper bound. Neighbours are counted within 0.4 Å of the sum of their covalent radii but not across four-membered rings, and their means are over the atoms. The mean bond length averages each kind of bond's median. The formation energy is from the elements' crystals and molecules, whose runs had their own cutoff and k-meshes, with no correction. The electrons' responses are plain r²SCAN's. The spectrum is of independent electrons on a finer mesh, with the empty bands raised by HSE06's shift. Tauc's line is fitted where α is 100,000 to 400,000 per cm. The index is at 1550 nm, from that spectrum alone. The index leaves out the defects' absorption, below the Tauc gap or under 0.25 eV in r²SCAN. A nearly gapless cell's index can be a fifth from the others'.", "check_against_measurements": {"summary": "Against measurements on chalcogenide films and glasses, this method's mean error, and its root-mean-square error in a change, were: density 3% low and 4% (32 cases, and 1 with no value); Young's modulus 14% low and 20% (32 cases); index 7% high and 11% (18 cases); dielectric constant κ 4% high and 24% (8 cases, and 2 with no value); Tauc gap 22% low and 29% (27 cases). Over amorphous materials of all sorts, they were 1% high and 2% for 50 bond lengths, and 1% high and 13% for 53 coordination numbers. Between like materials the Tauc gap did no better than predicting no change. There were too few cases to judge dielectric constant κ. No formation energy or thermal conductivity was compared.", "properties": {"density": {"bar": "met", "least_change_taken_as_resolved": "10%"}, "Young's modulus": {"bar": "missed, with an error in a change of 20%, against a bar of 13% and 44% for predicting no change", "least_change_taken_as_resolved": "22%"}, "refractive index": {"bar": "missed, with an error in a change of 11%, against a bar of 3.5% and 22% for predicting no change", "least_change_taken_as_resolved": "13%"}, "mean bond length": {"bar": "missed, with an error in a change of 2.7% among films, against a bar of 2% and 22% for predicting no change", "least_change_taken_as_resolved": "4%"}, "mean coordination number": {"bar": "missed, with an error in a change of 13% (15% among films), against a bar of 10% and 69% for predicting no change", "least_change_taken_as_resolved": "17%"}}, "failed": {"Tauc gap, between like materials": "an error in a change of 29%, against a bar of 9% and 24% for predicting no change"}}, "atoms_in_the_cell": {"In": 16, "Si": 28, "Te": 52}, "density_g_per_cm3": 4.889, "youngs_modulus_gpa": 26.951, "mean_coordination": 2.875, "mean_bond_length_angstrom": 2.643, "formation_energy_ev_per_atom": -0.071, "bulk_modulus_gpa": 20.733, "shear_modulus_gpa": 10.5, "failures": [], "structure_from_the_learned_potential": {"cubic_cell_side_angstrom": 14.605, "positions_angstrom": {"In": [[3.237, 6.823, 1.311], [10.248, 11.802, 1.872], [5.06, 7.918, 6.294], [11.168, 5.243, 2.529], [4.889, 1.606, 8.464], [12.074, 9.586, 13.063], [9.693, 13.195, 11.551], [14.084, 1.66, 14.429], [0.619, 12.299, 6.116], [8.948, 8.756, 0.017], [14.102, 5.15, 1.591], [11.509, 2.402, 13.388], [7.671, 2.964, 1.435], [13.072, 1.892, 5.282], [1.199, 0.614, 9.912], [7.174, 6.551, 4.84]], "Si": [[3.911, 0.372, 5.015], [6.185, 12.925, 0.24], [5.238, 14.039, 12.958], [7.555, 10.21, 8.494], [5.917, 3.227, 12.017], [6.985, 5.934, 13.476], [4.004, 0.277, 2.629], [3.029, 13.098, 1.408], [13.723, 4.937, 12.122], [1.339, 8.097, 4.026], [4.594, 12.574, 11.186], [1.458, 8.155, 7.62], [9.873, 10.26, 8.509], [6.982, 2.868, 5.522], [13.55, 5.64, 7.955], [6.862, 1.108, 12.236], [8.91, 2.741, 9.087], [12.699, 11.502, 9.623], [3.159, 14.49, 14.084], [1.235, 5.937, 4.844], [8.279, 10.372, 4.967], [13.784, 13.607, 2.527], [14.366, 7.552, 9.072], [9.283, 3.069, 5.224], [12.971, 3.655, 10.291], [3.552, 8.988, 10.622], [0.283, 6.845, 11.242], [5.849, 8.866, 11.016]], "Te": [[12.616, 12.212, 12.063], [3.692, 8.824, 3.832], [10.076, 1.544, 7.054], [0.251, 3.553, 8.628], [0.176, 1.276, 2.617], [6.849, 11.242, 10.835], [2.645, 5.959, 6.953], [2.023, 4.389, 3.116], [0.938, 4.097, 13.692], [3.24, 12.541, 5.192], [0.028, 9.357, 5.837], [11.563, 5.292, 13.382], [2.855, 6.6, 11.111], [9.103, 12.594, 4.238], [0.862, 11.839, 1.763], [0.409, 12.206, 8.963], [4.674, 11.189, 1.229], [9.999, 9.088, 6.262], [13.369, 5.549, 5.41], [6.379, 0.395, 5.826], [12.863, 13.064, 4.83], [2.823, 10.935, 12.064], [0.104, 8.66, 12.924], [0.365, 8.061, 1.753], [11.337, 5.218, 9.101], [6.289, 11.022, 6.461], [6.705, 3.901, 7.814], [5.246, 4.298, 14.22], [12.252, 8.977, 9.323], [10.41, 2.247, 3.157], [7.787, 4.861, 11.343], [11.459, 9.346, 1.322], [6.505, 14.577, 2.167], [7.48, 8.867, 3.121], [8.345, 11.719, 14.322], [0.96, 14.276, 12.907], [7.475, 0.526, 9.826], [2.736, 2.006, 6.464], [9.734, 8.644, 11.947], [7.094, 7.759, 9.123], [11.981, 1.417, 10.715], [5.914, 8.253, 13.472], [9.683, 5.538, 5.636], [11.906, 13.781, 0.862], [8.469, 6.068, 0.89], [10.851, 12.62, 8.276], [8.927, 1.025, 13.778], [3.824, 13.508, 9.01], [5.729, 4.24, 3.845], [3.78, 2.926, 10.775], [3.328, 1.999, 0.865], [3.352, 9.729, 8.163]]}}, "structure_relaxed_by_dft": {"cubic_cell_side_angstrom": 14.651, "positions_angstrom": {"In": [[3.249, 6.827, 1.292], [10.329, 11.774, 1.803], [5.068, 8.016, 6.309], [11.059, 5.638, 2.842], [4.873, 1.58, 8.503], [12.179, 9.522, 13.125], [9.945, 13.334, 11.522], [14.054, 1.74, 14.462], [0.664, 12.359, 6.144], [8.976, 8.716, 14.597], [13.963, 5.169, 1.612], [11.483, 2.426, 13.376], [7.512, 2.991, 1.493], [13.023, 2.032, 5.291], [1.236, 0.597, 9.92], [7.131, 6.554, 4.946]], "Si": [[3.968, 0.308, 5.024], [6.22, 12.905, 0.2], [5.27, 14.091, 13.008], [7.603, 10.29, 8.448], [5.883, 3.2, 12.092], [6.896, 5.993, 13.511], [4.077, 0.197, 2.644], [3.053, 13.137, 1.365], [13.825, 4.915, 12.165], [1.336, 8.126, 4.02], [4.613, 12.627, 11.234], [1.458, 8.166, 7.628], [9.917, 10.36, 8.58], [6.928, 2.879, 5.556], [13.64, 5.63, 7.996], [6.899, 1.102, 12.316], [8.894, 2.724, 9.133], [12.819, 11.434, 9.632], [3.191, 14.582, 14.117], [1.206, 5.955, 4.83], [8.304, 10.351, 4.93], [13.839, 13.721, 2.552], [14.453, 7.55, 9.11], [9.239, 3.108, 5.307], [13.077, 3.609, 10.354], [3.601, 9.028, 10.635], [0.334, 6.818, 11.249], [5.915, 8.944, 11.042]], "Te": [[12.786, 12.11, 12.086], [3.697, 8.83, 3.821], [10.028, 1.503, 7.096], [0.315, 3.535, 8.671], [0.11, 1.386, 2.604], [6.86, 11.322, 10.805], [2.676, 6.002, 6.908], [2.006, 4.462, 3.047], [0.967, 4.119, 13.784], [3.279, 12.523, 5.159], [0.031, 9.391, 5.852], [11.624, 5.335, 13.337], [2.93, 6.624, 11.124], [9.199, 12.547, 4.196], [0.852, 11.942, 1.744], [0.49, 12.19, 8.981], [4.657, 11.189, 1.159], [9.99, 9.129, 6.333], [13.375, 5.613, 5.451], [6.418, 0.366, 5.837], [12.966, 13.138, 4.871], [2.854, 10.964, 12.093], [0.2, 8.657, 12.915], [0.421, 8.124, 1.717], [11.454, 5.216, 9.196], [6.294, 11.026, 6.385], [6.643, 3.858, 7.875], [5.058, 4.447, 14.168], [12.309, 8.921, 9.275], [10.442, 2.538, 3.195], [7.786, 4.82, 11.447], [11.501, 9.269, 1.319], [6.566, 14.475, 2.195], [7.564, 8.77, 3.126], [8.406, 11.737, 14.286], [0.982, 14.413, 12.933], [7.506, 0.494, 9.884], [2.708, 1.897, 6.459], [9.848, 8.637, 11.95], [7.172, 7.841, 9.136], [11.915, 1.418, 10.707], [5.936, 8.37, 13.504], [9.592, 5.545, 5.915], [11.904, 13.887, 0.951], [8.439, 6.038, 0.841], [11.0, 12.684, 8.328], [8.913, 1.045, 13.922], [3.818, 13.537, 9.051], [5.572, 4.307, 4.002], [3.764, 2.874, 10.809], [3.438, 1.967, 0.942], [3.368, 9.739, 8.168]]}}, "run_times": ["melt and quench on a learned NEP in LAMMPS, and an anneal on PET-MAD-S 1.6, 6 runs (96 to 104 atoms): 919 to 1,033 s each on 4 vCPUs (AMD EPYC).", "r²SCAN+rVV10 relaxation in VASP, 6 runs (96 to 104 atoms): 443 to 1,736 s each on 16 vCPUs (AMD EPYC, Intel Xeon).", "r²SCAN response to a field in VASP, 3 runs (96 to 104 atoms): 1,094 to 3,763 s each on 16 vCPUs (AMD EPYC, Intel Xeon).", "r²SCAN+rVV10 force constants in VASP, 3 runs (96 to 104 atoms): 617 to 781 s each on 16 vCPUs (AMD EPYC, Intel Xeon).", "r²SCAN+rVV10 elastic constants in VASP, 6 runs (96 to 104 atoms): 748 to 1,808 s each on 16 vCPUs (AMD EPYC).", "HSE06 levels in VASP, 4 runs (96 to 104 atoms): 144 to 205 s each on 16 vCPUs (AMD EPYC, Intel Xeon).", "r²SCAN optical spectrum in VASP, 4 runs (96 to 104 atoms): 528 to 795 s each on 16 vCPUs (AMD EPYC, Intel Xeon).", "r²SCAN response to a field in VASP, with no result: 58 s on 16 vCPUs (Intel Xeon)."]}